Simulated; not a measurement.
{"formula": "FeP4", "space_group": "P2_1/c", "property": "point defect", "of": {"defect": "Se on P's site", "site": ["P", "4e", 0.0725, 0.7249, 0.8644]}, "method": {"name": "r²SCAN supercell at one k-point, searched from several starting structures in PBEsol, corrected for its size, and set against HSE06's band edges", "program": "VASP 6.6.1, with our DFT code for the band edges and the permittivity, and pydefect 0.10.1 for the correction", "known_error": "Twenty donors' levels were 0.15 eV from measured ones on average, but the seven deeper than 0.1 eV were 0.4 off and the worst 1.4; formation energies were 0.5 eV off for Schottky and Frenkel pairs, nearly all in halides, and a like calculation of neutral oxygen vacancies was 0.8 eV off."}, "notes": ["The remaining notes are on the crystal's structure and ground state.", "A real form can lie above another if it is made at high pressure or temperature. DFT can also misrank two forms, as r²SCAN puts rutile above anatase, and hcp Co above bcc.", "r²SCAN puts the magnetic metals Cr, Fe and Co too low in energy beside many of their compounds, so one that has been made can seem unstable, most of all where that element is among its competing phases.", "The gap in r²SCAN is typically 20 to 30% too narrow, by our tests."], "caution": "Some of these results are doubtful; see the notes after them.", "structure": {"cell": {"a": 4.615, "b": 13.641, "c": 6.997, "beta": 101.57}, "sites": [["Fe", "2a", 0, 0, 0], ["Fe", "4e", 0.1426, 0.1695, 0.3812], ["P", "4e", 0.0725, 0.7249, 0.8644], ["P", "4e", 0.1961, 0.5535, 0.2506], ["P", "4e", 0.2636, 0.6129, 0.6953], ["P", "4e", 0.3455, 0.1072, 0.1465], ["P", "4e", 0.3686, 0.056, 0.5706], ["P", "4e", 0.4927, 0.2195, 0.9686]], "relaxed_in": "r²SCAN", "starting_structure": "a calculated one from the Materials Project"}, "values": {"host_band_gap_eV": 2.04, "stable_charges": [1, 0], "further_charges_may_be_stable": true, "transition_levels": [{"charges": "+1/0", "above_valence_band_eV": 1.92, "below_conduction_band_eV": 0.12, "kind": "probably a shallow donor"}], "formation_energy_with_fermi_level_at_valence_band_top_eV": {"+1": -0.19, "0": 1.73}, "formation_energy_with_fermi_level_in_mid_gap_eV": 0.83, "growth_for_these_energies": {"favours_the_defect": "most", "chemical_potentials_from_elements_at_0_K_eV": {"Se": -0.07, "P": -0.22}, "in_equilibrium_with": ["solid FePSe₃"]}, "unpaired_electrons": {"+1": 0, "0": 1}}, "ground_state": {"method": "r²SCAN", "program": "our DFT code", "energy_above_hull_meV_per_atom": 6, "magnetic_order": "none"}, "notes_on_the_results": {"notes": ["Charges from +1 to −1 were calculated, in a supercell of 120 atoms whose images lie 10.4 Å apart. There, at one mean-value k-point, away from Γ, VASP relaxed twelve defect structures with PBEsol, and then, with r²SCAN, the best at each charge that the defect held. A relaxation stops, often at its first step in the second functional, once it is predicted to gain under 4 meV more in the first or 8 meV in the second, and that gain is counted. One that runs out of steps may have up to 50 meV left. The size correction (after Kumagai and Oba) uses a static permittivity of 19 to 21 by axis. Of three sites it is on the one that is lowest at a charge of +1, by 0.14 and 0.30 eV in PBEsol. Its other charges were started only there, and on another site its levels may differ. Of the six sites that P has, only three were calculated.", "Aligned by the mean electrostatic potential, HSE06's valence-band top lies 0.50 eV below r²SCAN's, and its conduction-band bottom 0.32 eV above r²SCAN's, whose gap is 1.22 eV with the supercell's settings. Unless it is said below, a deep level stays put while those edges move, so its depth changes by that edge's shift.", "At a charge of 0 the electron has a wide orbital made of the band's own states, so that electron's energy is counted from the conduction-band bottom, and moves with it from r²SCAN to HSE06.", "At a charge of +1, it has 2 P at 2.33 to 2.37 Å and 2 Fe at 2.36 to 2.40 Å, where P had 2 P at 2.23 Å and 2 Fe at 2.32 Å. At a charge of 0, with one unpaired electron and 35% of the atoms' spin on two Fe, it has 2 P at 2.36 Å and 2 Fe at 2.37 to 2.40 Å, where P had 2 P at 2.23 Å and 2 Fe at 2.32 Å.", "This method has missed carriers that trap themselves on low-spin Co in its oxides, so it may miss one on Fe here, and a level near a band edge may in truth be deeper. At a charge of −1 the extra electrons spread widely from each of the search's usual starting structures that settled in PBEsol, whose conduction band lies too low. So four distorted starting structures were relaxed again at a k-point where that band lies 0.17 eV higher. None gave a settled structure with those electrons localised in the gap. A DX centre isn't ruled out.", "With the Fermi level at the valence-band top, the formation energy is 3.86 eV at a charge of −1. By these runs that charge is never stable, and in a larger cell the defect may not keep it.", "With the Fermi level less than 0.19 eV above the valence-band top its energy is below zero, so it would form until it had pushed the Fermi level back.", "The level (+1/0) is probably shallow, since nearly all of its depth is the correction for the cell's size. Only the nearest neighbours are listed, so longer bonds may be left out. HSE06 may make the gap of a non-magnetic compound of Fe far too wide, as it does pyrite's by over 1 eV, so levels may lie nearer one edge or both than is given. The edges' error also passes into the formation energies of charged states, and of those with a shallow or localised carrier.", "The remaining notes are on the crystal's structure and ground state.", "The crystal lies 6 meV per atom above another structure of this formula, a measured one (COD 1539808) in space group C2/c."]}, "run_times": {"this_property": ["Our DFT code, r²SCAN single point (30 atoms, 20 k-points): 12 s on 4 vCPUs (Intel Xeon 6975P-C).", "Our DFT code, HSE06 single point with band energies (30 atoms, 36 k-points, bands at 7 k-points): 5.0 min on 32 vCPUs (AMD EPYC).", "Our DFT code, r²SCAN single point with band energies (30 atoms, 56 k-points, bands at 4 k-points): 18 s on 4 vCPUs (AMD EPYC).", "Our DFT code, r²SCAN DFPT Γ-point phonons, permittivity and Born charges with their ground state (30 atoms, 56 k-points, further k-points of its own for the field's response): 2.9 min on 16 vCPUs (AMD EPYC).", "pydefect, finite-size charge corrections, 12 runs: 2 to 4 s each on 4 vCPUs, summing to 31 s.", "Its runs, timed or not, include those on the perfect crystal, and any on an element, but not those behind its hull of competing phases."]}}